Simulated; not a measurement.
{"formula": "Ag2SbSe2S", "space_group": "Cmc2_1", "property": "plasma frequency and Fermi velocity", "method": {"name": "r²SCAN+rVV10", "program": "The DFT code and BoltzTraP2 26.3.1", "known_error": "In our tests on 28 metals, its plasma frequencies missed the measured ones by 13% in the median and were mostly too high, most of all in the magnets Fe and FeSn, at 1.7 and 2.6 times the measured."}, "notes": ["BoltzTraP2 interpolated the bands from 310 irreducible k-points. The sums over the Fermi surface are at 300 K, without spin–orbit coupling. The plasma frequency is Drude's, unscreened. All electrons are taken to have one mean free path λ, which isn't calculated. Correlations that make electrons heavier are left out."], "caution": "The crystal's structure or ground state is in some doubt; see the notes after the results.", "values": {"plasma_frequency_eV": 1.86, "rms_fermi_velocity_1e5_m_per_s": 2.05, "resistivity_times_mean_free_path_1e-16_ohm_m2": 32.6, "lowest_plasma_frequency_eV": 1.73, "highest_plasma_frequency_eV": 2.02, "resistivity_times_mean_free_path_along_best_axis_1e-16_ohm_m2": 31.3, "resistivity_times_mean_free_path_along_worst_axis_1e-16_ohm_m2": 33.7}, "structure": {"cell": {"a": 11.783, "b": 6.678, "c": 7.481}, "sites": [["Ag", "8b", 0.1742, 0.2731, 0], ["Sb", "4a", 0, 0.2267, 0.4987], ["Se", "8b", 0.1648, 0.0836, 0.2995], ["S", "4a", 0, 0.4379, 0.8813]], "relaxed_in": "r²SCAN+rVV10", "starting_structure": "a calculated one from the Alexandria database"}, "ground_state": {"method": "r²SCAN+rVV10", "program": "dft", "energy_above_hull_meV_per_atom": 101, "magnetic_order": "none"}, "notes_on_the_results": {"notes": ["The plasma frequency is 2.02 eV along b, 1.83 along c and 1.73 along a, with a root mean square of 1.86. On their own k-mesh, these sums have 0.78 states per eV and atom at the Fermi level.", "The resistivity times λ is 31.3 × 10⁻¹⁶ Ω m² along b, 33.0 along c and 33.7 along a, with a harmonic mean of 32.6.", "The remaining notes are on the crystal's structure and ground state.", "The crystal's relaxation moved far from the starting structure."]}, "run_times": {"this_property": ["r²SCAN+rVV10 single point with band energies, 5 runs (12 atoms, 144 k-points): from 17 s (bands at 60 k-points) to 49 s (bands at 320 k-points) on 16 vCPUs (AMD EPYC), summing to 2.8 min.", "BoltzTraP2, band interpolation and Boltzmann transport, 3 runs (12 atoms): from 2 s (4 bands, 60 irreducible k-points) to 3 s (5 bands, 310 irreducible k-points) on 4 vCPUs (Intel Xeon), summing to 7 s.", "Together these used 45 vCPU-minutes."]}}